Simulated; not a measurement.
{"formula": "ZnPtF6", "space_group": "R-3", "property": "point defect", "of": {"defect": "In on Zn's site"}, "method": {"name": "HSE06 supercell at one k-point, with the atoms held where r²SCAN left them after a search in PBEsol, and corrected for its size", "program": "VASP 6.6.1, with our DFT code for the band gap and the permittivities, and pydefect 0.10.1 for the correction", "known_error": "Twenty donors' levels were 0.13 eV from measured ones on average, but the eight deeper than 0.1 eV were 0.3 off and the worst 1.2."}, "notes": ["Charges from +1 to −1 were calculated, in a supercell of 64 atoms whose images lie 9.9 Å apart. There, at one k-point, VASP relaxed six defect structures with PBEsol, and then, with r²SCAN, the best at each charge that the defect held. A relaxation stops, often at its first step in the second functional, once it is predicted to gain under 4 meV more in the first or 8 meV in the second, and that gain is counted. One that runs out of steps may have up to 50 meV left. The size correction (after Kumagai and Oba) uses a static permittivity of 5.3 to 6.1 by axis.", "Only the nearest neighbours are listed, so longer bonds may be left out.", "In such a compound of Pt, HSE06's gap may be too wide as well as too narrow, and the levels' depths err with it.", "The remaining notes are on the crystal's structure and ground state.", "In our tests on compounds of Rh, Ir, Pd, Pt or Au with oxygen or a halogen, the gap in r²SCAN was typically 30 to 50% narrower than HSE06's, which may itself be too wide.", "With spin–orbit coupling a gap in r²SCAN is usually too narrow, so it needn't be nearer the real one than the gap without."], "structure": {"cell": {"a": 4.971, "c": 13.79}, "sites": [["Zn", "3a", 0, 0, 0], ["Pt", "3b", 0, 0, 0.5], ["F", "18f", 0.0084, 0.3556, 0.2488]], "relaxed_in": "r²SCAN", "starting_structure": "a measured one from the Crystallography Open Database"}, "values": {"host_band_gap_eV": 4.36, "stable_charges": [1, 0], "further_charges_may_be_stable": true, "transition_levels": [{"charges": "+1/0", "above_valence_band_eV": 3.21, "below_conduction_band_eV": 1.15}]}, "ground_state": {"method": "r²SCAN", "program": "our DFT code", "energy_above_hull_meV_per_atom": 0, "magnetic_order": "none"}, "notes_on_the_results": {"notes": ["VASP then ran HSE06 on two of the defect's structures and on the perfect cell, with the atoms held. Those are the states that were stable in r²SCAN or might become so, and the hybrid hasn't tested any other charge. The valence-band top is the perfect cell's highest level, moved by r²SCAN's step from its k-point to the true top, and the gap of 4.4 eV is HSE06's by our DFT code. These values leave out spin–orbit coupling, which narrows the ground state's gap by 0.11 eV.", "As the Fermi level rises through the gap, the defect's charge goes from +1 to 0. (+1/0) lies 3.21 eV above the valence-band top and 1.15 eV below the conduction-band bottom. No negative state was found to be stable in the gap (but no starting structure put a second electron into the first one's distortion).", "Counting from the valence-band top, the study from r²SCAN's energies, in the same gap, has (+1/0) at 2.51 eV.", "At a charge of +1, it has 6 F at 2.08 Å, where Zn had 6 F at 2.02 Å. At a charge of 0, with one unpaired electron and 73% of the atoms' spin on one Pt, it has 6 F at 2.01 to 2.10 Å, where Zn had 6 F at 2.02 Å.", "At a charge of 0, HSE06 leaves a force of 1.4 eV/Å, net of any in the perfect cell, on an atom, so that state might gain up to some tenths of an eV by relaxing. The study in r²SCAN traps an electron 1.85 eV from the conduction-band bottom, at a charge of 0. Methods can differ by half an eV or more on such a carrier, even on one structure."]}, "run_times": {"this_property": ["Our DFT code, r²SCAN single point (8 atoms, 98 k-points): 3 s on 4 vCPUs (Intel Xeon).", "Our DFT code, HSE06 single point with band energies (8 atoms, 98 k-points, bands at 1 k-point): 16 s on 16 vCPUs (Intel Xeon).", "Our DFT code, r²SCAN single point with band energies (8 atoms, 6×6×6 k-mesh, bands at 4 k-points): 5 s on 4 vCPUs (Intel Xeon).", "Our DFT code, r²SCAN DFPT Γ-point phonons, permittivity and Born charges with their ground state (8 atoms, 196 k-points): 1.9 min on 16 vCPUs (Intel Xeon).", "pydefect, finite-size charge corrections, 11 runs: 2 to 3 s each on 4 vCPUs (AMD EPYC), summing to 24 s.", "Its runs, timed or not, include those on the perfect crystal, and the semilocal search for the defect's structures."]}}